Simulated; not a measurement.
{"formula": "FeAm3O6", "space_group": "Cmc2_1", "property": "electric field gradients and quadrupole couplings", "method": {"name": "r²SCAN+U (U = 2.5 eV on Fe)", "program": "dft", "known_error": "In our tests on 74 crystals, none a known magnet or with a U, 83 quadrupole couplings lay typically 10% from the measured ones, but small ones can be far off, and in four salts with nearly degenerate d orbitals Fe's Mössbauer splittings were mostly 1.6 to 3 times too large."}, "notes": ["The gradients are for atoms at rest. Vzz is the tensor's principal value of largest size. A coupling is the size of eQVzz/h, for the isotope's tabulated quadrupole moment Q (Stone, IAEA, INDC(NDS)-0833, 2021). A site's number counts its element's sites in the structure's order.", "Spin–orbit coupling is left out, which can move the gradients at and beside Am. In our tests it moved some heavy elements' by next to nothing, and Bi's in Bi₂Se₃ by over half.", "The gradients are those of the magnetic state, whose order, uneven filling of the orbitals or slight distortion can give a site a gradient or an asymmetry that the structure's symmetry forbids. Where it makes a site's atoms differ, the largest is given. An NQR line leaves out the hyperfine field of that order, which would split it.", "The remaining notes are on the crystal's structure and ground state.", "Nearly all the compounds of Am from which the hull is built are copies of like elements' compounds, so a missing competing phase is likelier than usual.", "A partly filled 5f shell has several states in r²SCAN, and a calculation can end in one that is up to 0.1 eV per atom above the lowest, with another gap and another ranking of the magnetic orders. In our tests against measurement, r²SCAN bound trivalent americium too weakly, by about 0.8 eV for each Am atom, and tetravalent by 0.4. So it can make americium divalent where it really isn't.", "The ground state's moments on americium are the spins alone, without the orbital moments that spin–orbit coupling brings. In trivalent americium, the usual kind, the orbital moment cancels the spin, so americium may really have no moment.", "r²SCAN puts the filled 5f levels of americium too high and the empty ones too low, so the real gap may be much wider than r²SCAN's, as it was by 1.5 to 2 eV in our tests of three dioxides.", "With spin–orbit coupling a gap in r²SCAN+U is usually too narrow, so it needn't be nearer the real one than the gap without.", "r²SCAN+U can choose the wrong magnetic order, or give one to a crystal that really has none."], "caution": "Some of these results are doubtful; see the notes after them.", "structure": {"cell": {"a": 9.094, "b": 11.468, "c": 5.546}, "sites": [["Fe", "4a", 0, 0.1908, 0], ["Am", "4a", 0, 0.3927, 0.4244], ["Am", "8b", 0.192, 0.1064, 0.4621], ["O", "4a", 0, 0.0403, 0.1435], ["O", "4a", 0, 0.2148, 0.6627], ["O", "8b", 0.1542, 0.264, 0.1798], ["O", "8b", 0.1597, 0.4841, 0.6938]], "relaxed_in": "r²SCAN+U (U = 2.5 eV on Fe)", "starting_structure": "a guess, made by putting other elements into another crystal's structure, with its cell estimated from like compounds, by learned potentials and a fit to DFT's volumes"}, "values": {"sites": {"Fe": {"Vzz_1e21_V_per_m2": -5.12, "asymmetry": 0.73}, "Am1": {"Vzz_1e21_V_per_m2": null}, "Am2": {"Vzz_1e21_V_per_m2": null}, "O1": {"Vzz_1e21_V_per_m2": -1.57, "asymmetry": 0.8, "Vzz_axis": "at 80° to its shortest bond (to Fe)", "isotope": "17O", "quadrupole_coupling_size_MHz": 0.973, "highest_NQR_line_MHz": 0.266}, "O2": {"Vzz_1e21_V_per_m2": 2.86, "asymmetry": 0.48, "Vzz_axis": "towards a neighbouring Fe", "isotope": "17O", "quadrupole_coupling_size_MHz": 1.77, "highest_NQR_line_MHz": 0.51}, "O3": {"Vzz_1e21_V_per_m2": 2.29, "asymmetry": 0.14, "Vzz_axis": "at 14° to its shortest bond (to Fe)", "isotope": "17O", "quadrupole_coupling_size_MHz": 1.42, "highest_NQR_line_MHz": 0.424}, "O4": {"Vzz_1e21_V_per_m2": 0.71, "asymmetry": 0.66, "Vzz_axis": "at 36° to its shortest bond (to Am)", "isotope": "17O", "quadrupole_coupling_size_MHz": 0.44, "highest_NQR_line_MHz": 0.123}}}, "ground_state": {"method": "r²SCAN+U", "program": "dft", "energy_above_hull_meV_per_atom": 7, "magnetic_order": "ferrimagnetic"}, "notes_on_the_results": {"notes": ["In 10²¹ V/m², Vzz comes out as +11.4 (asymmetry 0.25) at Am1 and −24.7 (asymmetry 0.81) at Am2. That isn't given as a value, since the f shell may be partly filled, and this calculation can't be relied on for which of its orbitals are filled.", "By Löwdin's projections, O1's p orbital along the axis of Vzz holds 1.68 electrons, and the two across it 1.65 each on average; O2's p orbital along the axis of Vzz holds 1.64 electrons, and the two across it 1.68 each on average; O3's p orbital along the axis of Vzz holds 1.64 electrons, and the two across it 1.66 each on average. These counts move charge from anions to cations, so they compare only between sites with like neighbours, and to about 0.03 electron. In our tests an imbalance of under 0.2 electron followed the gradient poorly.", "Where the asymmetry is near 1, Vzz's sign and axis say little.", "The remaining notes are on the crystal's structure and ground state.", "The lowest calculated mixture of competing phases rests on the fitted energy of Fe, with which that metal's compounds are usually off by 0.1 eV for each of its atoms, and seldom by over 0.3. Alloys and other metal-rich compounds of Fe are left out in r²SCAN+U, and one of them might lower the mixture.", "The electrons with a U may settle in several states, and this is the lowest that a search found in this cell."]}, "run_times": {"this_property": ["r²SCAN+U single point with electric field gradients (20 atoms, 128 k-points, spin-polarised): 90 s on 16 vCPUs (Intel Xeon).", "r²SCAN+U single point (20 atoms, 128 k-points, spin-polarised): 1.9 min on 16 vCPUs (Intel Xeon).", "Together these used 55 vCPU-minutes."]}}